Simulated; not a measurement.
{"formula": "Mg2InVO6", "space_group": "R3", "property": "second-order optical susceptibility", "method": {"name": "r²SCAN perturbation theory to third order, for the electrons at low frequency with the ions held", "program": "The DFT code, with our own scripts for the figures over directions", "known_error": "In our tests on 17 crystals with gaps over 1.5 eV in r²SCAN, a main entry was typically 15% from the one measured with infrared light and at worst 3 times it, in NaNO₂, and small entries were far rougher."}, "notes": ["The response has local fields but no excitons, and keeps r²SCAN's own gap, which is about 2.2 eV on its k-mesh, though a mesh can miss the band edges.", "d is half of χ⁽²⁾, in Voigt's notation with x along a and z along c. Symmetry, and Kleinman's at low frequency, gives the entries that aren't listed, and all change sign in the inverted crystal.", "A powder's d is Kurtz and Perry's root mean square over orientations, which ignores phase matching. The largest d is a size, without its sign.", "The remaining notes are on the crystal's structure and ground state.", "In our tests on thirteen oxides of pentavalent V, the gap in r²SCAN was from 13% narrower than the measured one to 30% wider, and more often wider."], "values": {"powder_d_pm_per_V": 9.29, "largest_d_with_pump_and_harmonic_polarised_alike_pm_per_V": 11.3, "light_polarised_for_that_d": "at θ = 55° from z and φ = −28° from x", "d_pm_per_V": {"d31": -9.43, "d22": -0.64, "d33": -0.24, "d11": -0.07}, "refractive_indices_for_light_polarised": {"across c": 2.268, "along c": 2.204}, "miller_ratio_pm_per_V": 0.14}, "structure": {"cell": {"a": 5.16, "c": 13.819}, "sites": [["Mg", "3a", 0, 0, 0], ["Mg", "3a", 0, 0, 0.4955], ["In", "3a", 0, 0, 0.7158], ["V", "3a", 0, 0, 0.2069], ["O", "9b", 0.0104, 0.3711, 0.9304], ["O", "9b", 0.0117, 0.7209, 0.1054]], "relaxed_in": "r²SCAN", "starting_structure": "a calculated one from the Alexandria database"}, "ground_state": {"method": "r²SCAN", "program": "dft", "energy_above_hull_meV_per_atom": 102, "magnetic_order": "none"}, "notes_on_the_results": {"notes": ["Miller's ratio is the powder's d over the cube of the mean linear susceptibility. The run bounds its own numerical error at 0.01 pm/V in an entry of d."]}, "run_times": {"this_property": ["r²SCAN DFPT Raman tensors and χ⁽²⁾ with their ground state (10 atoms, 5×5×5 k-mesh, further k-points of its own for the field's response): 32 s on 16 vCPUs (Intel Xeon)."]}}